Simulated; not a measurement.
{"title": "On bare MgO(100), SO₂Cl₂ hands one Cl to one Mg atom, while the rest of it bonds to an O atom", "sort": "barrier of a ligand's transfer to an oxide", "process": "A model of a step in thermal atomic layer etching. Materials and reagents are varied systematically, so this pair needn't be a known or workable etch.", "equation": "O* + SO₂Cl₂ → O–SO₂Cl* + Cl*", "notation": "A star marks what is bound to the surface. Each gas is the one written molecule, though some would condense or form dimers, as those of Al and Ga do strongly.", "surface": "bare MgO(100). The reacting atom is one of the top Mg atoms, chosen for its low coordination. It starts with 5 O as neighbours. Only paths that hand the ligand to that atom were searched.", "series": [{"series": "On oxides, SO₂Cl₂ hands one Cl to a metal atom, while the rest of it bonds to an O atom", "what_changes": "the surface", "here": "bare MgO(100)"}, {"series": "On the (100) face of a rock-salt oxide, SO₂Cl₂ hands one Cl to a metal atom, while the rest of it bonds to an O atom", "what_changes": "the compound", "here": "MgO"}, {"series": "On bare MgO(100), a reagent hands one Cl to one Mg atom, while the rest of it bonds to an O atom", "what_changes": "the reagent", "here": "SO₂Cl₂"}], "method": {"slab": "The slab was cut from the bulk crystal, with 3 planes, of which the lowest is held. Its back is bare and relaxed. For this record DFT relaxed all but the 32 held atoms of the slab's 96 (Mg₄₈O₄₈), in a periodic cell of 11.87 by 11.87 Å at 90° (1.41 nm²) that is 20 Å high.", "dft": "Plane-wave PAW DFT, with a cutoff of 540 eV (around which the plane waves fade out), the Γ point alone, Gaussian smearing of 0.02 eV and a dipole correction. Each gas is one molecule in a box, at the same cutoff. Structures were converged on r²SCAN+rVV10's own forces, to 0.03 eV/Å unless a doubt says otherwise, by our optimiser, in which a learned potential only chooses the next point. Each energy is then a single point with a search for lower electronic states, magnetic ones included. The values in HSE06-D3(BJ), rev-vdW-DF2, RPBE and ωB97M-V are such single points on r²SCAN+rVV10's structures, and not those methods' own minima or saddles. RPBE has no dispersion term, so can put a state that dispersion binds, as it does a large adsorbed molecule, far too high. The values on a finer k-mesh are single points on the same structures.", "search": "Paths were searched with the potential PET-MAD (PET-MAD-S 1.6, learned from r²SCAN without spin), with D3(BJ) added. From 16 choices of reacting atoms it relaxed 240 poses with the bonds half made, tried to climb from 15 of them to saddles, and drove the bonds from 78 other starts, and found 0 paths. The choices were of these sorts: S goes to a bridging O of the same Mg atom; S goes to a bridging O that isn't bonded to that Mg atom. A path, or another reaction altogether, may exist.", "zero_point_terms": "They are harmonic, from the vibrations of 15 atoms at and around the reacting bonds, with all the others held."}, "known_errors": ["This sort of step hasn't been checked against measurements on surfaces.", "A search with twice the effort and another seed led DFT to a highest saddle or a product over 0.1 eV lower in 8 of 28 repeated cases (by up to 1.19 eV), and to another sort of outcome in 3. On bare oxides alone, it found a lower one in 4 of 7. A finer k-mesh changed 14 cases' energies by 0.003 eV on average (0.4% of their mean size), and by at most 0.01.", "Molecules and crystals passed our check of the changes between like cases, against measured or tabulated enthalpies, which include the vibrations that these energies lack. r²SCAN+rVV10's mean errors, with their shares of the enthalpies' mean size, were 0.17 eV (5%) for 19 sublimations of halides, 0.10 eV (9%) for 13 gaseous dimers and adducts, 0.31 eV (33%) for 9 gas reactions that each exchange two to four F for Cl (half of it from InF₃ alone) and 0.33 eV (35%) for 4 reactions that form gaseous acetylacetonates. In the first two groups its values mostly lie above the enthalpies. On r²SCAN+rVV10's structures the four shares were 4, 8, 50 and 52% in HSE06-D3(BJ); 11, 10, 39 and 46% in rev-vdW-DF2; 43, 42, 41 and 53% in RPBE; 4, 5, 35 and 24% in ωB97M-V.", "Energies are electronic ones, extrapolated to no smearing, with no zero-point, thermal or entropy terms and no spin–orbit coupling. They hold for this slab and coverage, and the slab's size wasn't varied for this case.", "Products in which the halogen has also taken the site of one of the surface's O weren't sought, so the series leave out the few that turned up. "], "reacting_bonds": {"where_the_product's_search_began": "S goes to a bridging O of the same Mg atom", "bonds_to_form": ["Cl101–Mg74", "S97–O89"], "bonds_to_break": ["S97–Cl101"], "bonds_free_to_break_or_stay": ["O89–Mg74"]}, "outcome": "No path for this step was found, so the barrier is unknown. The search ended thus: “The search with the potential found no path.” The product is the lowest that a separate search with the potential found, relaxed by DFT.", "values": [{"quantity": "barrier", "definition": "No path was found.", "eV": null}, {"quantity": "reaction energy", "definition": "The energy of the surface after the step less that of the reactants apart. It's negative where the step releases energy.", "eV": {"r²SCAN+rVV10": -1.72, "HSE06-D3(BJ)": -2.04, "rev-vdW-DF2": -1.36, "RPBE": -0.49, "ωB97M-V": -1.75, "r²SCAN+rVV10 on a finer k-mesh": -1.7}, "agreement": "The slab's 4 methods with dispersion agree on the sign, and span 0.68 eV, or 40% of r²SCAN+rVV10's value. RPBE, without dispersion, has the same sign as r²SCAN+rVV10.", "zero_point_term_to_add_eV": {"r²SCAN+rVV10": 0.04}}], "notes": ["The ligand lands beside the reacting atom, on Mg70, and not Mg74."], "states": {"about": "All of these are r²SCAN+rVV10's, unless a key names another method. An atom's number is its place in the cell, and a bonded neighbour is any atom within about 1.3 times the sum of the covalent radii, which at a saddle can be a mere contact. Energies count from the surface before the step, with any arriving gas far away. Stiff vibrations are the harmonic ones above 1300 cm⁻¹, of the atoms around the reacting bonds alone. A slab's gap and edges are those of the whole thin slab at its k-points, surface states and underside included, so they aren't the material's own. Where a molecule has no bound empty level, its LUMO is a state of its box. The dipole is the whole cell's, and is positive where its positive end is on top.", "in_order": [{"state": "the surface before the step", "is": "a minimum", "lengths_Å": {"O89–Mg74": 2.1}, "bonded_neighbours_Å": {"Mg74": "O58 2.08, O90 2.10, O89 2.10, O85 2.10, O86 2.10", "O89": "Mg74 2.10, Mg73 2.10, Mg78 2.10, Mg77 2.10, Mg41 2.12"}, "bader_charges_e": {"Mg74": 1.74, "O89": -1.74}, "gap_eV": {"r²SCAN+rVV10": 4.09, "HSE06-D3(BJ)": 4.89}, "band_edges_from_the_vacuum_eV": {"r²SCAN+rVV10": {"highest_filled": -5.45, "lowest_empty": -1.36}, "HSE06-D3(BJ)": {"highest_filled": -6.1, "lowest_empty": -1.22}}, "dipole_e_Å": 0.0}, {"state": "the arriving gas", "is": "a molecule of SO₂Cl₂", "lengths_Å": {"S97–Cl101": 2.03}, "stiff_vibrations_per_cm": [1442], "bonded_neighbours_Å": {"S97": "O99 1.42, O98 1.42, Cl101 2.03, Cl100 2.03", "Cl101": "S97 2.03"}, "bader_charges_e": {"S97": 2.97, "Cl101": -0.21}, "homo_lumo_gap_eV": {"r²SCAN+rVV10": 4.77, "HSE06-D3(BJ)": 5.97}}, {"state": "the surface after the step", "is": "a minimum", "energy_eV": -1.72, "lengths_Å": {"Cl101–Mg74": 3.77, "S97–O89": 1.55, "S97–Cl101": 4.85, "O89–Mg74": 2.35}, "stiff_vibrations_per_cm": [1340], "bonded_neighbours_Å": {"Mg74": "O86 1.96, O85 2.07, O58 2.09, O90 2.11, O89 2.35, Cl100 2.88", "O89": "S97 1.55, Mg73 2.30, Mg77 2.32, Mg74 2.35, Mg78 2.36", "S97": "O98 1.43, O99 1.44, O89 1.55, Cl100 2.04, Mg78 2.80, Mg77 2.95", "Cl101": "Mg70 2.42"}, "bader_charges_e": {"Mg74": 1.75, "O89": -1.53, "S97": 3.36, "Cl101": -0.8, "sum over the atoms from the gas": -0.37}, "gap_eV": {"r²SCAN+rVV10": 3.27, "HSE06-D3(BJ)": 4.23}, "band_edges_from_the_vacuum_eV": {"r²SCAN+rVV10": {"highest_filled": -6.4, "lowest_empty": -3.12}, "HSE06-D3(BJ)": {"highest_filled": -6.96, "lowest_empty": -2.73}}, "dipole_e_Å": -1.03, "other_bonds_since_the_reactants": "Mg70–Cl101, Mg74–Cl100, Mg77–S97, Mg78–S97 and Mg78–O99 formed, and Mg41–O89 parted"}]}, "structures": {"about": "Positions in Å of the reacting groups and the atoms that hold them, with the vacuum along +z. The minima and saddles are r²SCAN+rVV10's. The slab is periodic in its plane, so two bonded atoms may be printed a cell apart.", "the surface before the step": "Mg41 7.40 1.48 8.12; O58 5.91 2.96 8.12; Mg70 2.95 2.96 10.20; Mg73 5.91 -0.01 10.20; Mg74 5.91 2.96 10.20; Mg77 8.88 -0.01 10.20; Mg78 8.88 2.96 10.20; O85 4.43 1.48 10.24; O86 4.43 4.44 10.24; O89 7.40 1.48 10.24; O90 7.40 4.44 10.24", "the surface after the step": "Mg41 7.40 1.48 8.00; O58 5.95 2.93 8.16; Mg70 2.92 2.97 10.49; Mg73 5.80 -0.12 10.21; Mg74 5.77 3.07 10.24; Mg77 8.99 -0.14 10.26; Mg78 9.01 3.10 10.29; O85 4.49 1.44 10.19; O86 4.42 4.50 10.19; O89 7.39 1.45 10.76; O90 7.39 4.42 10.23; S97 7.72 1.60 12.27; O98 8.13 0.32 12.76; O99 8.62 2.72 12.41; Cl100 5.87 2.15 12.96; Cl101 3.10 2.92 12.90"}, "run_times": ["search for a molecule's low forms with the learned potential OrbMol-v2 (5 atoms): 14 s on 8 vCPUs (AMD EPYC).", "search for the step's paths with the learned potential PET-MAD and D3(BJ), 2 runs (101 atoms): 3,585 to 6,441 s each on 16 vCPUs (AMD EPYC, Intel Xeon).", "search for the lowest product with the learned potential PET-MAD and D3(BJ) (101 atoms): 503 s on 16 vCPUs (AMD EPYC).", "r²SCAN+rVV10 relaxation, with the learned potential PET-MAD choosing the steps, 2 runs (96 to 101 atoms): 70 to 117 s each on 16 vCPUs (AMD EPYC, Intel Xeon).", "r²SCAN+rVV10 single point, with a search for lower electronic states, 4 runs (96 to 101 atoms): 47 to 270 s each on 16 vCPUs (AMD EPYC, Intel Xeon).", "r²SCAN+rVV10 relaxation of a molecule in the DFT code, with the learned potential PET-MAD choosing the steps (5 atoms): 28 s on 8 vCPUs (AMD EPYC).", "r²SCAN+rVV10 single point of a molecule in the DFT code, with a search for lower electronic states, 2 runs (5 atoms): 18 to 22 s each on 8 vCPUs (AMD EPYC).", "rev-vdW-DF2 single point of a molecule in the DFT code, with a search for lower electronic states (5 atoms): 23 s on 8 vCPUs (AMD EPYC).", "RPBE single point of a molecule in the DFT code, with a search for lower electronic states (5 atoms): 12 s on 8 vCPUs (AMD EPYC).", "HSE06-D3(BJ) single point of a molecule in the DFT code, with a search for lower electronic states (5 atoms): 20 s on 8 vCPUs (AMD EPYC).", "ωB97M-V single point of a molecule in the DFT code, with a search for lower electronic states (5 atoms): 39 s on 8 vCPUs (AMD EPYC).", "rev-vdW-DF2 single point, with a search for lower electronic states, 2 runs (96 to 101 atoms): 41 to 45 s each on 16 vCPUs (AMD EPYC).", "RPBE single point, with a search for lower electronic states, 2 runs (96 to 101 atoms): 17 to 24 s each on 16 vCPUs (AMD EPYC).", "HSE06-D3(BJ) single point, with a search for lower electronic states, 2 runs (96 to 101 atoms): 232 to 469 s each on 16 vCPUs (Intel Xeon).", "ωB97M-V single point, with a search for lower electronic states, 2 runs (96 to 101 atoms): 758 to 993 s each on 16 vCPUs (Intel Xeon).", "r²SCAN+rVV10 force constants by finite differences in the DFT code, 2 runs (96 to 101 atoms): 485 to 1,928 s each on 16 vCPUs (Intel Xeon).", "r²SCAN+rVV10 force constants by finite differences in the DFT code (5 atoms): 74 s on 8 vCPUs (AMD EPYC)."]}